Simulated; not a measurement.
{"formula": "Pb2TiVO6", "space_group": "I4mm", "property": "altermagnetism and spin splitting", "method": {"name": "r²SCAN+U (U = 1.4 eV on Ti and 1 eV on V)", "program": "dft", "known_error": "Its classing of a given order agreed with a second analysis for all 137 antiferromagnets in our tests, so it is as sure as the calculated order and structure."}, "notes": ["The values leave out spin–orbit coupling.", "The remaining notes are on the crystal's structure and ground state.", "r²SCAN+U can choose the wrong magnetic order, or give one to a crystal that really has none.", "A U can give moments to a compound with one d electron that really has none, as it does the metal SrVO₃, and VO₂, whose ions really pair."], "structure": {"cell": {"a": 5.393, "c": 9.279}, "sites": [["Pb", "4b", 0, 0.5, 0], ["Ti", "2a", 0, 0, 0.2208], ["V", "2a", 0, 0, 0.7206], ["O", "2a", 0, 0, 0.4069], ["O", "2a", 0, 0, 0.8993], ["O", "8c", 0.2489, 0.2489, 0.6627]], "relaxed_in": "r²SCAN+U (U = 1.4 eV on Ti and 1 eV on V)", "starting_structure": "a calculated one from the Alexandria database"}, "values": {"is_altermagnet": false, "largest_spin_moment_within_a_sphere_μB": 0.71}, "ground_state": {"method": "r²SCAN+U", "program": "dft", "energy_above_hull_meV_per_atom": 8, "magnetic_order": "antiferromagnetic"}, "notes_on_the_results": {"notes": ["In the calculated order, spins are opposed in all of the V–V pairs at 5.39 Å and in half at 6.01 Å. The real crystal's pattern can be another.", "It isn't an altermagnet, since a translation takes one spin's atoms to the other's, which makes the two spins' bands the same at every k-point. None of the orders that were searched is one."]}}